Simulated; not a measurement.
{"formula": "YAuTe2", "space_group": "Amm2", "property": "orbital make-up of the electronic states", "method": {"name": "r²SCAN+rVV10, with Löwdin's projections of the states", "program": "our DFT code", "known_error": "In our tests on 61 crystals, our DFT code and VASP agreed within 0.05 eV on a centre and 1 point on a share nine times in ten, but another choice of orbitals often changes a share by 10 to 60% of itself, and typically moves a centre by 0.1 eV, or by 0.3 for an early metal's d and 0.7 for a metal's p."}, "notes": ["Our DFT code projects the states on free atoms' orbitals, made orthogonal by Löwdin's method, and our own script averages over energy, so counts and shares are approximate.", "A shell's centre is the mean energy of the middle 80% of its filled states, over all its element's atoms, and its marks are the means around their 10% and 90% points. Its count includes its share of the bonds, so a formally empty shell has one too.", "Energies are from the Fermi level, and states are counted down to −12 eV, or −17 for Y 4d, Te 5s and Te 5p. A shell may have gaps between its marks, so its centre is a mean and needn't be a level. Weight in a distant band can pull a mark far out, and the centre too.", "Densities of states are of both spins, and are converged to about 5%, except beside narrow peaks and in dips. Those at the Fermi level are averaged over about 0.1 eV, so beside a steep edge they take in its tail.", "The rest of the states lies in shells that aren't named, such as most elements' outer s, or in no orbital, as between the atoms. Most metals' empty p shells aren't projected on, so their neighbours' counts and shares take in part of that weight.", "The d shell of Y is wide enough to take in part of the neighbours' states, so its weight in the filled states and at the Fermi level can be too high.", "These states are calculated without spin–orbit coupling, which would split Au 5d and Te 5p."], "values": {"filled_shells": {"Y 4d": {"electrons_per_atom": 2.0, "centre_eV": null, "lower_mark_eV": null, "upper_mark_eV": -0.7}, "Au 5d": {"electrons_per_atom": 9.6, "centre_eV": -4.42, "lower_mark_eV": -5.5, "upper_mark_eV": -2.7}, "Te 5s": {"electrons_per_atom": 1.8, "centre_eV": -11.29, "lower_mark_eV": -12.1, "upper_mark_eV": -7.8}, "Te 5p": {"electrons_per_atom": 4.5, "centre_eV": -2.75, "lower_mark_eV": -5.5, "upper_mark_eV": -0.8}}, "states_at_the_fermi_level_per_eV_per_atom": 0.18, "mean_states_per_eV_per_atom_in_ranges_from_the_fermi_level": {"−1.5 to 0 eV": 0.57, "−0.3 to 0 eV": 0.19, "0 to 0.3 eV": 0.18, "0 to 1.5 eV": 0.2}, "shares_at_the_fermi_level_percent": {"Te 5p": 46, "Y 4d": 21, "Au 5d": 14, "Te 5s": 2, "the rest": 17}, "states_at_the_fermi_level_per_eV_per_atom_of_its_element": {"Y 4d": 0.15, "Au 5d": 0.096, "Te 5s": 0.007, "Te 5p": 0.16}}, "structure": {"cell": {"a": 4.051, "b": 4.036, "c": 13.188}, "sites": [["Y", "2a", 0, 0, 0], ["Au", "2b", 0.5, 0, 0.1843], ["Te", "2a", 0, 0, 0.6827], ["Te", "2b", 0.5, 0, 0.4094]], "relaxed_in": "r²SCAN+rVV10", "starting_structure": "a calculated one from the Alexandria database"}, "ground_state": {"method": "r²SCAN+rVV10", "program": "our DFT code", "energy_above_hull_meV_per_atom": 43, "magnetic_order": "none"}, "notes_on_the_results": {"notes": ["Part of Y 4d lies far down, among the s bands, which pull its lower mark down to −8.8 eV, and can pull its centre too, which comes out at −2.79 eV, so neither is given as a value.", "Within 1.5 eV of the Fermi level the density of states, per eV and atom and averaged over about 0.1 eV, is highest (0.95) at the lower end of that range. Within 1.5 eV of the Fermi level it is lowest (0.17) at +0.95 eV."]}, "run_times": {"this_property": ["Our DFT code, r²SCAN+rVV10 single point with density of states (4 atoms, 9×9×9 k-mesh, 4,624-point k-mesh for the density of states): 24 s on 16 vCPUs (AMD EPYC)."]}}